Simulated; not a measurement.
{"material": "amorphous Sn₇₈Zn₁₅Ga₇ oxide", "nominal_atomic_percent": {"Ga": 2.49, "O": 64.48, "Sn": 27.71, "Zn": 5.33}, "how_its_cells_were_made": "The learned potential PET-MAD-S 1.6 cooled 6 melts of about 100 atoms (starting temperature 3200 to 3600 K) at 70 to 79 K/ps, with its pressure corrected to DFT's, to 45% of their starting temperature, and then to 300 K in a few ps. VASP, in r²SCAN+rVV10 without spin, then relaxed each glass's atoms and volume at 0 K. Springs kept the hot anions from pairing. So fast a quench leaves more disorder than a real glass has, and the composition may really crystallise or unmix.", "cell": "Number 2 of 6. One cell's values scatter about the glass's.", "atoms_in_the_cell": {"Ga": 2, "O": 65, "Sn": 28, "Zn": 6}, "structure": {"method": "A learned potential's quench, last relaxed in r²SCAN+rVV10 by our DFT code.", "cubic_cell_side_angstrom": 10.947, "positions_angstrom": {"Ga": [[9.16, 10.4, 1.15], [0.77, 1.28, 2.26]], "O": [[10.01, 6.34, 6.35], [9.59, 3.7, 1.22], [10.15, 1.07, 1.28], [0.54, 2.9, 6.3], [8.62, 7.2, 4.1], [1.82, 9.22, 9.26], [7.12, 0.07, 7.61], [6.68, 8.31, 2.81], [7.4, 5.74, 2.0], [9.93, 9.26, 5.37], [2.49, 10.1, 3.41], [1.96, 0.68, 0.92], [3.26, 3.42, 7.66], [5.15, 7.22, 1.04], [5.96, 6.58, 9.53], [8.85, 0.1, 10.2], [5.86, 4.74, 7.46], [6.23, 9.1, 5.43], [7.91, 8.1, 0.29], [2.02, 5.47, 2.08], [2.42, 8.14, 0.88], [9.19, 9.23, 2.61], [7.57, 8.08, 7.73], [1.42, 5.54, 4.85], [5.32, 2.04, 6.1], [0.21, 1.11, 9.21], [6.11, 9.75, 9.79], [9.2, 1.6, 6.6], [6.1, 4.19, 10.71], [3.53, 3.78, 4.77], [5.97, 5.68, 4.73], [1.45, 10.82, 6.4], [3.97, 2.16, 2.21], [9.88, 7.26, 8.87], [5.31, 0.41, 4.03], [8.03, 2.55, 10.34], [3.44, 5.9, 6.47], [10.6, 9.35, 0.46], [3.22, 3.81, 0.04], [3.99, 7.53, 3.69], [6.07, 2.17, 8.72], [4.68, 4.93, 2.14], [1.36, 8.01, 6.79], [1.15, 5.07, 8.01], [10.45, 6.36, 2.27], [8.56, 5.37, 10.17], [3.12, 1.3, 9.35], [6.97, 2.69, 2.42], [0.14, 0.64, 3.8], [0.55, 6.06, 10.62], [7.24, 10.69, 1.32], [0.94, 7.92, 4.05], [4.65, 10.0, 1.83], [0.31, 3.6, 10.22], [9.81, 4.34, 4.32], [3.35, 9.03, 5.6], [10.2, 9.9, 7.92], [4.33, 10.71, 7.45], [9.07, 4.14, 7.94], [3.37, 6.01, 9.58], [1.25, 3.07, 2.26], [5.43, 1.21, 0.24], [4.38, 8.21, 7.88], [7.49, 3.21, 5.53], [7.94, 0.22, 4.37]], "Sn": [[6.07, 9.03, 0.79], [8.65, 7.34, 2.05], [4.43, 9.6, 3.98], [10.38, 5.25, 9.06], [6.02, 9.35, 7.51], [0.02, 10.12, 9.69], [5.87, 1.08, 2.25], [5.59, 3.99, 5.58], [2.56, 7.21, 5.21], [3.07, 3.88, 2.8], [4.65, 5.47, 0.14], [9.95, 2.07, 10.52], [3.5, 1.82, 0.24], [4.66, 6.25, 8.02], [7.89, 7.14, 9.45], [4.34, 1.74, 7.86], [7.63, 3.94, 1.04], [0.85, 9.99, 4.62], [2.67, 9.52, 7.46], [10.24, 8.15, 7.07], [0.37, 4.69, 1.18], [8.06, 9.2, 4.38], [7.31, 1.21, 5.94], [9.51, 3.51, 6.06], [5.64, 6.51, 2.99], [2.01, 4.24, 6.31], [6.95, 0.71, 9.81], [10.4, 6.21, 4.42]], "Zn": [[7.15, 3.91, 8.88], [1.43, 7.38, 2.21], [2.64, 9.89, 1.42], [1.91, 7.41, 10.17], [0.0, 0.98, 7.15], [2.24, 4.09, 9.32]]}}, "density": {"method": "The volume that VASP's r²SCAN+rVV10 gave after the learned potential's quench.", "known_error": "It was 4% from the measured density (root mean square) in 45 oxide glasses and dense films.", "g_per_cm3": 6.2}, "thermal_conductivity": {"method": "Calculated by the harmonic theory of Allen and Feldman, in r²SCAN+rVV10 without spin, by our plane-wave PAW DFT code. That relaxed the cell's atoms again at its volume, to 0.003 eV/Å, and found its force constants by perturbation theory, at 500 eV and Γ. They were interpolated to 4×4×4 wavevectors, with the long-ranged forces of the Born charges. A mode's diffusivity sums its couplings to the others by the heat flux, and we gave that sum's delta function a Gaussian's standard deviation of 1 meV, which is four spacings of the lower half of the modes. The modes have Bose–Einstein statistics, and the structure is frozen at every temperature. Anharmonicity, the long free paths of sound waves, any electrons' heat and a film's interfaces are left out.", "known_error": "It usually reads low, and it failed its check on films. For about 55 bulk oxide glasses at room temperature, it gave a median 0.8 of the measured value, and 0.65 to 1.1 for eight in ten. About a quarter of those were measured as diffusivities, which we multiplied by our own heat capacities. For 19 oxide and nitride films the median was 0.8 too, but that range was 0.5 to 1.6, and it predicted the changes between one laboratory's films no better than assuming none. In–Zn and In–Ga–Zn oxides read 0.45 to 0.75, and no oxide of Hf or Zr could be checked. Other temperatures are nearly unchecked, and the cold values can be much lower still, as Si₃N₄'s was at 100 K.", "at_300_k_w_per_m_k": 0.717, "along_x_y_and_z_at_300_k_w_per_m_k": [0.722, 0.755, 0.673], "by_temperature_w_per_m_k": {"100 K": 0.401, "150 K": 0.526, "200 K": 0.612, "250 K": 0.673, "300 K": 0.717, "400 K": 0.77, "500 K": 0.8, "600 K": 0.817}}, "dielectric_response": {"method": "Perturbation theory in r²SCAN+rVV10 by our DFT code, on a shifted 2×2×2 mesh, with the ions' part from the harmonic modes at Γ. One soft mode can dominate that part in a cell.", "known_error": "These weren't themselves checked against measurements. In 356 oxide cells both constants were a median 2% above those of a method in VASP, whose static constant erred by about 25% against measured oxides. That one was 1.6 to 1.8 times too high for five of nine films with much La or Zr, and only 0.4 to 0.6 of the four highest measured constants, those of Nb₂O₅, SrTa₂O₆, LaLuO₃ and a bismuth borate.", "electronic_dielectric_constant": 4.22, "static_dielectric_constant": 14.5, "mean_born_charges_e": {"Ga": 3.06, "O": -2.04, "Sn": 4.02, "Zn": 2.26}}, "run_times": ["r²SCAN+rVV10 relaxation, perturbation theory with a field and Allen–Feldman sums in our DFT code (101 atoms): 672 s on 16 vCPUs (AMD EPYC)."]}